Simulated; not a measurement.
{"formula": "Sc3Si5", "space_group": "Fdd2", "property": "phonon-limited electrical resistivity", "method": {"name": "Harmonic phonons and their coupling to the electrons by linear response in r²SCAN, without spin–orbit coupling, and then the Boltzmann equation, whose result our own script scales to the converged plasma energy", "program": "dft", "known_error": "In our tests it gave 0.35 to 1.6 times the measured resistivities of 37 compounds, and typically 0.85 times."}, "notes": ["The mesh of phonons stands for a supercell 11 Å wide. The electrons' smearing of 0.4 eV, with which the phonons were calculated, can hide a weak charge-density wave. For the sums over the Fermi surface, the phonons and their coupling were interpolated onto a much denser mesh.", "The resistivity that is given without an axis is the inverse of the conductivity's mean over directions, the mean free path is a mean too, and the plasma energy a root mean square.", "In our tests on 20 superconductors, λ in r²SCAN was typically 1.5 times the value inferred from experiment."], "caution": "Some of these results are doubtful; see the notes after them.", "structure": {"cell": {"a": 5.33, "b": 15.997, "c": 12.754}, "sites": [["Sc", "8a", 0, 0, 0], ["Sc", "16b", 0.0137, 0.1691, 0.5058], ["Si", "8a", 0, 0, 0.448], ["Si", "16b", 0.0001, 0.1644, 0.0871], ["Si", "16b", 0.055, 0.183, 0.9036]], "relaxed_in": "r²SCAN", "starting_structure": "a calculated one from the Alexandria database"}, "values": {"resistivity_300K_microohm_cm": 38, "resistivity_by_axis_300K_microohm_cm": {"a": 40, "b": 28, "c": 52}, "resistivity_rise_300K_percent_per_K": 0.4, "resistivity_77K_microohm_cm": 4.0, "resistivity_of_8nm_wire_along_best_of_three_axes_300K_microohm_cm": 44, "current_weighted_mean_free_path_300K_nm": 6.4, "drude_lifetime_300K_fs": 12, "electronic_thermal_conductivity_by_wiedemann_franz_300K_W_per_m_K": 20, "plasma_energy_eV": 3.2, "plasma_energy_by_axis_eV": {"a": 3.1, "b": 3.8, "c": 2.7}, "root_mean_square_fermi_speed_1e6_m_per_s": 0.45, "states_of_both_spins_at_fermi_level_per_eV_per_atom": 0.34, "electron_phonon_coupling_lambda": 0.36, "transport_electron_phonon_coupling": 0.36, "phonon_energy_below_which_half_of_the_transport_coupling_lies_meV": 25, "phonon_energy_below_which_half_of_the_resistivity_at_77K_lies_meV": 16}, "ground_state": {"method": "r²SCAN", "program": "dft", "energy_above_hull_meV_per_atom": 31, "magnetic_order": "none"}, "notes_on_the_results": {"notes": ["In μΩ cm, the resistivity is 1207 times the transport coupling, λ_tr, over the square of the plasma energy in eV, times 0.90 for how fully 300 K excites the phonons, and times 0.99 for the rest: the current favours the states that scatter least, and the bands change within kT of the Fermi level. The rise with temperature and the value at 77 K are by Ziman's formula, which at 77 K lay 10 to 80% above the full Boltzmann equation in our tests.", "The wire is a square one along b, the best of three directions at right angles, whose walls scatter every electron diffusely. Wires in other directions may differ: in our two tests on cubic metals, they gave up to 7% more in NiAl, and about twice as much in ReO₃.", "The mean free path isn't scaled to the converged plasma energy, and its convergence with the mesh for the Fermi surface wasn't checked. With an eighth of the points on the mesh for the Fermi surface, the resistivity comes out within 1%, and the wire's differs by under 1%. The full mesh's density of states is within 3% of the converged one. The phonons' own mesh wasn't refined. The phonons were calculated directly at none of the wavevectors that would double the primitive cell, so an instability there could be missed."]}, "run_times": {"this_property": ["r²SCAN single point (16 atoms, 45 k-points): 10 s on 4 vCPUs (AMD EPYC).", "r²SCAN single point (16 atoms, 320 k-points): 6 s on 16 vCPUs (AMD EPYC).", "r²SCAN relaxation (16 atoms, 160 k-points, 2 steps): 11 s on 16 vCPUs (AMD EPYC).", "r²SCAN DFPT electron–phonon coupling with its ground state, Boltzmann resistivity and Eliashberg equations (16 atoms, 243 k-points, 9-point q-mesh, 4,608-point fine k- and q-mesh): 2.4 h on 60 vCPUs (Intel Xeon).", "Together these used 142 vCPU-hours."]}}